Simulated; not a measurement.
{"formula": "YAg3Se3", "space_group": "P-31m", "property": "Bader charges", "method": {"name": "r²SCAN, with Bader's analysis of the density", "program": "our DFT code", "known_error": "In our tests on over 100 crystals, our DFT code's and VASP's mean charges of an element differed by 0.01 e in the median, and by about 0.3 e at most, in perchlorates, where our DFT code's match a calculation with all the electrons."}, "notes": ["A Bader charge is not an oxidation state: in a salt it's usually smaller, and in an alloy it also counts how the atoms share the space.", "Our own script averages the atoms' charges, and gives any maximum of the density on a bond between two like atoms of a non-metal or metalloid to those atoms.", "The remaining notes are on the crystal's structure and ground state.", "r²SCAN puts Cu's and Ag's filled d levels too high, so such a compound's gap is typically 0.6 to 1.1 eV too narrow, and can close."], "values": {"mean_charges_e": {"Ag": 0.29, "Y": 1.96, "Se": -0.95}, "mean_basin_volumes_Å3": {"Ag": 20.5, "Y": 15.3, "Se": 29.6}}, "structure": {"cell": {"a": 7.414, "c": 6.968}, "sites": [["Ag", "6k", 0.337, 0, 0.3844], ["Y", "2c", "1/3", "2/3", 0], ["Se", "6k", 0.3361, 0, 0.7824]], "relaxed_in": "r²SCAN", "starting_structure": "a calculated one, made by putting other elements into a structure from the Materials Project or the Crystallography Open Database and relaxing it with the learned potential PET-OMat"}, "ground_state": {"method": "r²SCAN", "program": "our DFT code", "energy_above_hull_meV_per_atom": 29, "magnetic_order": "none"}, "run_times": {"this_property": ["Our DFT code, r²SCAN single point with Bader charges (14 atoms, 150 k-points): 28 s on 4 vCPUs (AMD EPYC)."]}}